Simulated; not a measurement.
{"formula": "NiS6F2", "space_group": "C2/m", "property": "magnetic ordering temperature, exchange couplings and magnons", "method": {"name": "r²SCAN+rVV10 fit to collinear orders' energies, with a classical Monte Carlo", "program": "The DFT code and UppASD 6.0.2", "known_error": "On insulators in our tests, it came within a quarter of the measured ordering temperature for 8 of 17, and was mostly too high."}, "notes": ["The couplings are from the energies of collinear orders, with the relaxed crystal held. 12 runs were made, in cells of up to 36 atoms. The k-meshes have 18 to 40 points.", "The Curie–Weiss temperature is much rougher than an ordering temperature, and can have the wrong sign where couplings compete.", "A coupling's neighbours are the number of such pairs that an atom of its first site has, on average.", "With the same couplings, quantum spins S would have mean-field and Curie–Weiss temperatures (S + 1)/S times as large as these classical ones.", "For Cr, Mn, Fe and Ni, r²SCAN's couplings are about 1.2 to 2.2 times too strong (judging by Alaei et al., arXiv:2504.15764). Classical spins order too low, which partly hides that in the temperature.", "The remaining notes are on the crystal's structure and ground state.", "Without a U, the gap in r²SCAN+rVV10 of a compound with moments on an open d shell can be several times too narrow.", "r²SCAN+rVV10 can choose the wrong magnetic order, or give one to a crystal that really has none."], "caution": "Some of these results are doubtful; see the notes after them.", "values": {"neel_temperature_K": null, "mean_field_temperature_K": 47, "curie_weiss_temperature_K": -47, "model_keeps_the_order": true, "magnon_bandwidth_meV": 12, "fastest_magnon_speed_km_per_s": 6.4, "mean_spins_with_what_they_induce_μB": {"Ni": 2.0}, "chief_couplings": [{"pair": "Ni–Ni", "distance_Å": 3.47, "neighbours": 2, "spins": "opposed", "J_meV": -6.05}]}, "structure": {"cell": {"a": 8.356, "b": 10.704, "c": 3.475, "beta": 92.2}, "sites": [["Ni", "2a", 0, 0, 0], ["S", "4i", 0.2809, 0, 0.1286], ["S", "8j", 0.1111, 0.3466, 0.1308], ["F", "4h", 0, 0.1131, 0.5]], "relaxed_in": "r²SCAN+rVV10", "starting_structure": "a calculated one from the Alexandria database"}, "ground_state": {"method": "r²SCAN+rVV10", "program": "dft", "energy_above_hull_meV_per_atom": 212, "magnetic_order": "antiferromagnetic"}, "notes_on_the_results": {"notes": ["They are fitted to E = −Σ J e·e over pairs of unit vectors, so a positive J favours parallel spins. There are 3 couplings, out to 6.9 Å, which take in those of longer bonds. Of the couplings, 2 are too small to tell from none, and taken as none. The fit misses the energies by 0.48 meV per spin, where those energies span 13 meV per spin. So large a misfit could hide weak couplings that matter, so the results are rough.", "All of one atom's couplings add up to: Ni +12.1 meV. In such a sum each counts as positive where it favours this order. In the model, parallel spins lie 12 meV per spin above this order, with the structure held.", "In the model this order is stable against every small turn, so no spiral, canting or other order lies lower.", "In a classical Monte Carlo (UppASD) it orders at 1.5 K, against 47 K in mean field. Its couplings of over a twentieth of the strongest join the spins only into chains. The Monte Carlo's figure then rests on what little holds the order together, and on the shape of the sample that was simulated, so it isn't given as a value. Whether and where the real crystal orders would also depend on quantum fluctuations and on the anisotropy, which is left out.", "The magnons are from linear spin-wave theory without anisotropy. The long waves' speed in the slowest direction couldn't be settled."]}, "run_times": {"this_property": ["r²SCAN+rVV10 single point, 12 runs (spin-polarised): from 6 s (18 atoms, 32 k-points) to 16 s (36 atoms, 18 k-points) on 16 vCPUs, summing to 2.0 min.", "UppASD, classical Heisenberg Monte Carlo temperature scan with the model's ground state and spin waves (2 spins and 2 couplings per cell, supercells of some thousands of spins): 24 s on 16 vCPUs (Intel Xeon).", "Together these used 38 vCPU-minutes."]}}